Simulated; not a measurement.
{"formula": "V2Pt9Zn", "space_group": "P4/mmm", "property": "orbital make-up of the electronic states", "method": {"name": "r²SCAN, with Löwdin's projections of the states", "program": "our DFT code", "known_error": "In our tests on 61 crystals, our DFT code and VASP agreed within 0.05 eV on a centre and 1 point on a share nine times in ten, but another choice of orbitals often changes a share by 10 to 60% of itself, and typically moves a centre by 0.1 eV, or by 0.3 for an early metal's d and 0.7 for a metal's p."}, "notes": ["Our DFT code projects the states on free atoms' orbitals, made orthogonal by Löwdin's method, and our own script averages over energy, so counts and shares are approximate.", "A shell's centre is the mean energy of the middle 80% of its filled states, over all its element's atoms, and its marks are the means around their 10% and 90% points. Its count includes its share of the bonds, so a formally empty shell has one too.", "In our tests against measurement (in arXiv:1505.05245 and arXiv:2007.11150), r²SCAN put the d states of Zn and Cd 1.6 to 3.2 eV too high.", "Energies are from the Fermi level, and states are counted down to −12 eV, or −17 for V 3d and Zn 3d. A shell may have gaps between its marks, so its centre is a mean and needn't be a level. Weight in a distant band can pull a mark far out, and the centre too.", "Densities of states are of both spins, and are converged to about 5%, except beside narrow peaks and in dips. Those at the Fermi level are averaged over about 0.1 eV, so beside a steep edge they take in its tail.", "The rest of the states lies in shells that aren't named, such as most elements' outer s, or in no orbital, as between the atoms. Most metals' empty p shells aren't projected on, so their neighbours' counts and shares take in part of that weight.", "These states are calculated without spin–orbit coupling, which would split Pt 5d.", "The remaining notes are on the crystal's structure and ground state.", "r²SCAN can give a metal moments that are too large, or that the real one lacks, and can choose the wrong order."], "values": {"filled_shells": {"V 3d": {"electrons_per_atom": 3.7, "centre_eV": -2.37, "lower_mark_eV": -5.8, "upper_mark_eV": -0.3}, "Pt 5d": {"electrons_per_atom": 9.0, "centre_eV": -3.75, "lower_mark_eV": -6.3, "upper_mark_eV": -1.2}, "Zn 3d": {"electrons_per_atom": 10.0, "centre_eV": -7.2, "lower_mark_eV": -7.6, "upper_mark_eV": -5.9}}, "states_at_the_fermi_level_per_eV_per_atom": 0.71, "mean_states_per_eV_per_atom_in_ranges_from_the_fermi_level": {"−1.5 to 0 eV": 0.82, "−0.3 to 0 eV": 0.87, "0 to 0.3 eV": 0.58, "0 to 1.5 eV": 0.69}, "shares_at_the_fermi_level_percent": {"Pt 5d": 74, "V 3d": 19, "the rest": 6}, "states_at_the_fermi_level_per_eV_per_atom_of_its_element": {"V 3d": 0.83, "Pt 5d": 0.71, "Zn 3d": 0.005}}, "structure": {"cell": {"a": 3.888, "c": 11.707}, "sites": [["V", "2g", 0, 0, 0.3278], ["Pt", "1c", 0.5, 0.5, 0], ["Pt", "2e", 0, 0.5, 0.5], ["Pt", "2h", 0.5, 0.5, 0.3344], ["Pt", "4i", 0, 0.5, 0.17], ["Zn", "1a", 0, 0, 0]], "relaxed_in": "r²SCAN", "starting_structure": "a calculated one from the Alexandria database"}, "ground_state": {"method": "r²SCAN", "program": "our DFT code", "energy_above_hull_meV_per_atom": 0, "magnetic_order": "antiferromagnetic"}, "notes_on_the_results": {"notes": ["Within 1.5 eV of the Fermi level the density of states, per eV and atom and averaged over about 0.1 eV, is highest (1.18) at +0.85 eV. It stays above half of that from +0.23 to +0.97 eV. Within 1.5 eV of the Fermi level it is lowest (0.43) at +1.10 eV."]}, "run_times": {"this_property": ["Our DFT code, r²SCAN single point with density of states (12 atoms, 243 k-points, 1,734-point k-mesh for the density of states, spin-polarised): 1.8 min on 16 vCPUs (AMD EPYC)."]}}